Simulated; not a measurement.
{"formula": "Nb2Te3", "space_group": "P2_1/m", "property": "band gap", "method": {"name": "HSE06, without phonons or spin–orbit coupling, but for the values that name the coupling", "program": "dft", "known_error": "In our tests HSE06 closed several narrow gaps, of up to 0.3 eV, and an optical one of 0.75 eV. A zero can also be false where the real crystal has a lower symmetry."}, "notes": ["The calculation keeps the crystal's symmetry, so it could miss a gap that needs orbitals or charges to order, or atoms to pair."], "values": {"band_gap_eV": 0.0, "band_gap_with_spin_orbit_eV": 0.0}, "structure": {"cell": {"a": 7.167, "b": 3.686, "c": 9.93, "beta": 105.69}, "sites": [["Nb", "2e", 0.1144, 0.25, 0.1332], ["Nb", "2e", 0.3287, 0.25, 0.4975], ["Te", "2e", 0.5241, 0.25, 0.2948], ["Te", "2e", 0.7283, 0.25, 0.0127], ["Te", "2e", 0.9668, 0.25, 0.6591]], "relaxed_in": "r²SCAN", "starting_structure": "a calculated one from the Alexandria database"}, "ground_state": {"method": "r²SCAN", "program": "dft", "energy_above_hull_meV_per_atom": 32, "band_gap_eV": 0.0, "band_gap_with_spin_orbit_eV": 0.0, "magnetic_order": "none"}, "notes_on_the_results": {"notes": ["When HSE06 is made self-consistent with spin–orbit coupling, there is still no gap."]}, "run_times": {"this_property": ["HSE06 single point with band energies (10 atoms, 70 k-points, bands at 13 k-points): 5.5 min on 16 vCPUs (AMD EPYC).", "HSE06 single point (10 atoms, 70 k-points): 2.1 min on 16 vCPUs (AMD EPYC).", "r²SCAN+SOC single point with band energies (10 atoms, 120 k-points, with a search for the band edges over many further k-points): 23 s on 16 vCPUs (AMD EPYC).", "HSE06+SOC single point with band energies (10 atoms, 70 k-points, bands at 4 k-points): 15 min on 32 vCPUs (AMD EPYC).", "Together these used 10 vCPU-hours."]}}